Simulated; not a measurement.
{"formula": "BeCdGe2P4", "space_group": "I-4", "property": "point defect", "of": {"defect": "Mn on Ge's site", "site": ["Ge", "2d", 0, 0.5, 0.75]}, "method": {"name": "r²SCAN supercell at one k-point, searched from several starting structures in PBEsol, corrected for its size, and set against HSE06's band edges", "program": "VASP 6.6.1, with our DFT code for the band edges and the permittivity, and pydefect 0.10.1 for the correction", "known_error": "Twenty-nine levels of Ti to Cu, nearly all in tetrahedral semiconductors, were 0.2 eV from measured ones on average, but both in gaps of over 3.5 eV were 0.8 too high; formation energies were 0.5 eV off for Schottky and Frenkel pairs, nearly all in halides, and a like calculation of neutral oxygen vacancies was 0.8 eV off."}, "notes": ["The remaining notes are on the crystal's structure and ground state.", "The gap in r²SCAN is typically 20 to 30% too narrow, by our tests."], "caution": "Some of these results are doubtful; see the notes after them.", "values": {"host_band_gap_eV": 1.72, "stable_charges": [1, 0, -1, -2], "transition_levels": [{"charges": "+1/0", "above_valence_band_eV": 0.01, "below_conduction_band_eV": 1.71}, {"charges": "0/-1", "above_valence_band_eV": 0.94, "below_conduction_band_eV": 0.78}, {"charges": "-1/-2", "above_valence_band_eV": 1.48, "below_conduction_band_eV": 0.24}], "formation_energy_with_fermi_level_at_valence_band_top_eV": {"+1": 0.95, "0": 0.97, "-1": 1.9, "-2": 3.38}, "formation_energy_with_fermi_level_in_mid_gap_eV": 0.97, "growth_for_these_energies": {"favours_the_defect": "most", "chemical_potentials_from_elements_at_0_K_eV": {"Mn": -0.85, "Ge": -0.07}, "in_equilibrium_with": ["the phases into which the crystal would decompose, in its place", "solid CdGeP₂ from the Materials Project", "solid CdP₂ from the Materials Project", "solid Cd₃P₂ from the Materials Project", "solid MnP from the Materials Project"]}, "unpaired_electrons": {"+1": 2, "0": 3, "-1": 4, "-2": 5}, "capture_of_a_carrier": {"charge_before": -1, "captures": "hole", "zero_phonon_line_eV": 0.94, "relaxation_energy_eV": 0.12, "mean_phonon_energy_meV": 32, "huang_rhys_factor": null, "classical_barrier_to_nonradiative_capture_eV": null, "emission_peak_if_radiative_eV": 0.81, "emission_width_at_300_K_eV": 0.2}}, "structure": {"cell": {"a": 5.444, "c": 10.735}, "sites": [["Be", "2a", 0, 0, 0], ["Cd", "2c", 0, 0.5, 0.25], ["Ge", "2b", 0, 0, 0.5], ["Ge", "2d", 0, 0.5, 0.75], ["P", "8g", 0.2247, 0.2538, 0.8854]], "relaxed_in": "r²SCAN", "starting_structure": "a calculated one from the Open Quantum Materials Database"}, "ground_state": {"method": "r²SCAN", "program": "our DFT code", "energy_above_hull_meV_per_atom": 44, "magnetic_order": "none"}, "notes_on_the_results": {"notes": ["Charges from +3 to −3 were calculated, in a supercell of 48 atoms whose images lie 10.1 Å apart. There, at one mean-value k-point, away from Γ, VASP relaxed 39 defect structures with PBEsol, and then, with r²SCAN, the best at each charge that the defect held. A relaxation stops, often at its first step in the second functional, once it is predicted to gain under 4 meV more in the first or 8 meV in the second, and that gain is counted. One that runs out of steps may have up to 50 meV left. The size correction (after Kumagai and Oba) uses a static permittivity of 12.0 to 12.4 by axis. Of two sites it is on the one that is lowest at a charge of +3, by 0.19 eV in PBEsol. Its other charges were started only there, and on another site its levels may differ.", "Aligned by the mean electrostatic potential, HSE06's valence-band top lies 0.28 eV below r²SCAN's, and its conduction-band bottom 0.18 eV above r²SCAN's, whose gap is 1.26 eV with the supercell's settings. Unless it is said below, a deep level stays put while those edges move, so its depth changes by that edge's shift.", "At a charge of +1, with two unpaired electrons and 78% of the atoms' spin on one Mn, it has 4 P at 2.24 to 2.26 Å, where Ge had 4 P at 2.32 Å. At a charge of 0, with three unpaired electrons and 85% of the atoms' spin on one Mn, it has 4 P at 2.30 Å, where Ge had 4 P at 2.32 Å. At a charge of −1, with four unpaired electrons and 91% of the atoms' spin on one Mn, it has 4 P at 2.31 to 2.35 Å, where Ge had 4 P at 2.32 Å. At a charge of −2, with five unpaired electrons and 94% of the atoms' spin on one Mn, it has 4 P at 2.36 Å, where Ge had 4 P at 2.32 Å.", "These energies put the crystal 44 meV per atom above its competing phases of other formulas, so it is taken as level with them, which narrows the chemical potentials' range or fixes them.", "At a charge of −1 the defect can capture a hole from the valence-band top, which frees 0.94 eV. The atoms then move, by 1.9 amu^½ Å in mass-weighted distance, and give 0.12 eV to phonons, so the emission peaks at 0.81 eV. Of that relaxation, 0.02 eV is the correction for the cell's size, mostly for the ions' polarisation beyond it. The motion and its forces are only those within the cell. By the forces that set off that motion, the phonons' mean energy is 32 meV. That makes the band 0.15 eV wide at half its height in the cold, and 0.20 eV at 300 K. The classical barrier to capture and the Huang–Rhys factor are too sensitive to the small forces that were left on the initial structure to be given. Any error in HSE06's gap passes into these energies. Stiff modes rule the phonons' mean energy, so a Huang–Rhys factor made from it would be a lower bound. This isn't the light of a transition within Mn's own d or f shells, which wasn't calculated. In our tests in GaN, this method's emission peaks were 0.15 to 0.9 eV too low.", "Where Mn has a partly filled d or f shell, its levels are less sure, since r²SCAN misplaces such a shell. That near the conduction-band bottom, and at so high a charge, (−1/−2) may not lie in the gap at all, given the error of the correction for the cell's size.", "Elemental Mn is taken as antiferromagnetic, body-centred cubic δ-Mn. That came out below α-Mn, the real form at room temperature, in the collinear magnetic orders that we calculated. With the Fermi level less than 0.03 eV below the conduction-band bottom its energy is below zero, so it would form until it had pushed the Fermi level back.", "The level (+1/0) lies inside r²SCAN's own valence band, and would leave the gap if it moved with that edge to HSE06's. The level (+1/0) lies so near the valence-band top that the charge +1 may not be stable. Only the nearest neighbours are listed, so longer bonds may be left out."]}, "run_times": {"this_property": ["Our DFT code, r²SCAN single point (8 atoms, 75 k-points): 9 s on 4 vCPUs (Intel Xeon Platinum 8259CL).", "Our DFT code, HSE06 single point with band energies (8 atoms, 5×5×5 k-mesh, bands at 4 k-points): 77 s on 16 vCPUs (Intel Xeon).", "Our DFT code, r²SCAN single point with band energies (8 atoms, 128 k-points, bands at 4 k-points): 9 s on 4 vCPUs (Intel Xeon).", "Our DFT code, r²SCAN DFPT Γ-point phonons, permittivity and Born charges with their ground state (8 atoms, 5×5×5 k-mesh, further k-points of its own for the field's response): 23 s on 16 vCPUs (AMD EPYC).", "pydefect, finite-size charge corrections, 42 runs: 1 to 4 s each on 4 vCPUs (AMD EPYC), summing to 97 s.", "Its runs, timed or not, include those on the perfect crystal, and any on an element, but not those behind its hull of competing phases."]}}